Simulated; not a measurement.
{"formula": "La3ZrAl8", "space_group": "R3m", "property": "electric field gradients and quadrupole couplings", "method": {"name": "r²SCAN", "program": "dft", "known_error": "In our tests on 74 crystals, 83 quadrupole couplings of various elements lay typically 10% from the measured ones, and within 25% four times in five, though small ones can be far off."}, "notes": ["The gradients are for atoms at rest. Vzz is the tensor's principal value of largest size. A coupling is the size of eQVzz/h, for the isotope's tabulated quadrupole moment Q (Stone, IAEA, INDC(NDS)-0833, 2021). A site's number counts its element's sites in the structure's order."], "caution": "Some of these results are doubtful; see the notes after them.", "structure": {"cell": {"a": 5.638, "c": 27.735}, "sites": [["La", "3a", 0, 0, 0], ["La", "3a", 0, 0, 0.1248], ["La", "3a", 0, 0, 0.4982], ["Zr", "3a", 0, 0, 0.6245], ["Al", "3a", 0, 0, 0.3113], ["Al", "3a", 0, 0, 0.8127], ["Al", "9b", 0.1657, 0.8343, 0.8983], ["Al", "9b", 0.168, 0.832, 0.3917]], "relaxed_in": "r²SCAN", "starting_structure": "a guess, made by putting other elements into a known structure and scaling its cell"}, "values": {"sites": {"La1": {"Vzz_1e21_V_per_m2": 8.63, "asymmetry": 0.0, "isotope": "139La", "quadrupole_coupling_size_MHz": 43.0, "highest_NQR_line_MHz": 9.22}, "La2": {"Vzz_1e21_V_per_m2": -1.35, "asymmetry": 0.0, "isotope": "139La", "quadrupole_coupling_size_MHz": 6.71, "highest_NQR_line_MHz": 1.44}, "La3": {"Vzz_1e21_V_per_m2": -8.66, "asymmetry": 0.0, "isotope": "139La", "quadrupole_coupling_size_MHz": 43.2, "highest_NQR_line_MHz": 9.25}, "Zr": {"Vzz_1e21_V_per_m2": null}, "Al1": {"Vzz_1e21_V_per_m2": 0.46, "asymmetry": 0.0, "Vzz_axis": "along c", "isotope": "27Al", "quadrupole_coupling_size_MHz": 1.64, "highest_NQR_line_MHz": 0.492}, "Al2": {"Vzz_1e21_V_per_m2": 2.1, "asymmetry": 0.0, "Vzz_axis": "along c", "isotope": "27Al", "quadrupole_coupling_size_MHz": 7.43, "highest_NQR_line_MHz": 2.23}, "Al3": {"Vzz_1e21_V_per_m2": 1.09, "asymmetry": 0.64, "Vzz_axis": "at 35° to its shortest bond (to Al)", "isotope": "27Al", "quadrupole_coupling_size_MHz": 3.85, "highest_NQR_line_MHz": 1.08}, "Al4": {"Vzz_1e21_V_per_m2": 1.47, "asymmetry": 0.39, "Vzz_axis": "at 33° to its shortest bond (to Al)", "isotope": "27Al", "quadrupole_coupling_size_MHz": 5.2, "highest_NQR_line_MHz": 1.52}}}, "ground_state": {"method": "r²SCAN", "program": "dft", "energy_above_hull_meV_per_atom": 67, "magnetic_order": "none"}, "notes_on_the_results": {"notes": ["In 10²¹ V/m², Vzz comes out as −0.18 (asymmetry 0.00) at Zr. That isn't given as a value, since it changes much with the k-points.", "By Löwdin's projections, Al2's p orbital along the axis of Vzz holds 0.62 electrons, and the two across it 0.78 each on average; Al3's p orbital along the axis of Vzz holds 0.65 electrons, and the two across it 0.79 each on average; Al4's p orbital along the axis of Vzz holds 0.65 electrons, and the two across it 0.79 each on average. These counts move charge from anions to cations, so they compare only between sites with like neighbours, and to about 0.03 electron. In our tests an imbalance of under 0.2 electron followed the gradient poorly.", "At La1, La2 and La3, a coarser mesh of k-points may change the gradient by up to a quarter, or by 0.04 × 10²¹ V/m² where it is small."]}, "run_times": {"this_property": ["r²SCAN single point with electric field gradients (12 atoms, 864 k-points): 13 s on 16 vCPUs (AMD EPYC).", "r²SCAN single point with electric field gradients (12 atoms, 392 k-points): 20 s on 4 vCPUs (AMD EPYC).", "r²SCAN single point (12 atoms, 392 k-points): 27 s on 4 vCPUs (AMD EPYC).", "Together these used 6.6 vCPU-minutes."]}}